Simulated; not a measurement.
{"formula": "Na3GaCr2S6", "space_group": "C2/m", "property": "band gap", "method": {"name": "HSE06, without phonons or spin–orbit coupling", "program": "dft", "known_error": "In our tests on 44 magnetic insulators of 3d metals, HSE06 missed the measured gap, mostly an edge of absorption, by 0.7 eV on average, and was usually too wide."}, "notes": ["Whether the gap is direct is judged in the zone of the magnetic cell, which is twice as large as the crystal's primitive cell and folds its bands.", "HSE06 can open a false gap in a magnetic chalcogenide, pnictide or intermetallic compound of V, Cr, Fe, Co or Ni that is really a metal, or make a real gap far too wide: in one of our tests three times the measured one.", "Excitations within a partly filled d shell can absorb light far below this gap.", "The remaining notes are on the crystal's structure and ground state.", "r²SCAN can choose the wrong magnetic order, or give one to a crystal that really has none."], "structure": {"cell": {"a": 6.205, "b": 10.762, "c": 6.814, "beta": 107.73}, "sites": [["Na", "2a", 0, 0, 0], ["Na", "4g", 0, 0.334, 0], ["Ga", "2d", 0, 0.5, 0.5], ["Cr", "4h", 0, 0.167, 0.5], ["S", "4i", 0.2292, 0, 0.7016], ["S", "8j", 0.2362, 0.3314, 0.7023]], "relaxed_in": "r²SCAN", "starting_structure": "a calculated one from the Alexandria database"}, "values": {"band_gap_eV": 2.86, "gap_type": "indirect", "least_direct_gap_eV": 2.97}, "ground_state": {"method": "r²SCAN", "program": "dft", "energy_above_hull_meV_per_atom": 39, "band_gap_eV": 2.18, "magnetic_order": "antiferromagnetic"}, "run_times": {"this_property": ["HSE06 single point with band energies (24 atoms, 18 k-points, bands at 7 k-points, spin-polarised): 77 s on 16 vCPUs (Intel Xeon)."]}}